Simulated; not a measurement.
{"formula": "CaSnSiO5", "space_group": "C2/c", "property": "relaxed structure and ground state", "method": {"name": "r²SCAN+D3", "program": "dft", "in_general": "The crystal is relaxed with density functional theory in a plane-wave PAW code, using r²SCAN+D3, with spin. That is r²SCAN, a meta-GGA functional, with the D3(BJ) correction for dispersion forces. DFT starts from a learned potential's guess (PET-MAD or PET-OMat) where that lies near the starting structure, and from the starting structure too where the guess goes far. A few collinear magnetic orders are tried wherever a moment survives, and the relaxation keeps the starting symmetry unless such an order lowers it. All this is at 0 K, for perfectly ordered crystals, without zero-point energy, spin–orbit coupling or a Hubbard U. D3 adds an attraction between pairs of atoms, whose strength goes by their elements and their numbers of neighbours. It is used with Becke–Johnson damping and without its three-body term. D4 has one, but its pair terms differ too, since they depend on charges and have other fitted numbers. In the binding between layers, chains or molecules, that difference outweighed the triples in about half of 38 crystals that we compared. For some elements the pairs' strength can change abruptly with the number of neighbours, which put steps of up to 75 meV per atom in the energies of their measured crystals as we scaled the cells. Such steps turned up with Cr, Mn, Fe, Co, Ni, Ge, Mo, Tc, Ru, Pd, In, Sn, W, Re, Tl and Pb, though seldom with some of them."}, "notes": ["The dispersion term of r²SCAN+D3 can change abruptly with an atom's number of neighbours. As we scaled measured crystals' cells, this put steps of up to 6 meV per atom in the energies of some with Sn. We didn't check this crystal or its elements' references for such a step. One could make its cell and energy wrong."], "structure": {"cell": {"a": 6.66, "b": 8.886, "c": 7.139, "beta": 113.35}, "sites": [["Ca", "4e", 0, 0.3377, 0.25], ["Sn", "4a", 0, 0, 0], ["Si", "4e", 0, 0.6815, 0.25], ["O", "4e", 0, 0.0884, 0.25], ["O", "8f", 0.1108, 0.2128, 0.6286], ["O", "8f", 0.1746, 0.4329, 0.9142]], "relaxed_in": "r²SCAN+D3", "starting_structure": "a measured one from the Crystallography Open Database", "before_relaxation": {"space_group": "C2/c", "cell": {"a": 6.668, "b": 8.89, "c": 7.152, "beta": 113.36}, "sites": [["Ca", "4e", 0, 0.3372, 0.25], ["Sn", "4a", 0, 0, 0], ["Si", "4e", 0, 0.6815, 0.25], ["O", "4e", 0, 0.087, 0.25], ["O", "8f", 0.112, 0.2116, 0.63], ["O", "8f", 0.176, 0.4321, 0.9147]]}}, "values": {"volume_Å3_per_atom": 12.12, "density_g_per_cm3": 4.57, "formation_energy_eV_per_atom": -2.802, "band_gap_eV": 4.34, "least_direct_gap_eV": 4.4, "magnetic_order": "none"}, "measured": ["Measured at an unlisted temperature: a = 6.668 Å, b = 8.890 Å, c = 7.152 Å and β = 113.36° (Rath et al., American Mineralogist 88, 293, 2003; COD 9002892). The relaxed volume is 0.3% smaller. In the measured cell, the relaxed fractional coordinates put every atom within 0.02 Å of its measured place."], "notes_on_the_results": {"notes": ["Relaxed CaSnSiO₅: space group C2/c, 16 atoms in the primitive cell, 12.12 Å³ per atom, 4.57 g/cm³", "Neighbours: Ca has 9 O (5 at 2.22 to 2.43, 2 at 2.74 and 2 at 3.17 Å) and 1 Si at 3.06 Å [2 more O at 3.72 Å]. Sn has 6 O (2 at 1.95, 2 at 2.09 and 2 at 2.10 Å) [SnO₆ octahedron, angles 85 to 95°]. Si has 4 O at 1.64 Å [SiO₄ tetrahedron, angles 103 to 113°]. O1 has 2 Sn at 1.95 Å (133° apart) and 1 Ca at 2.22 Å. O2 has 1 Si at 1.64 Å, 1 Sn at 2.10 Å (Si–O–Sn 126°) and 2 Ca at 2.43 and 2.74 Å. O3 has 1 Si at 1.64 Å, 1 Sn at 2.09 Å (Si–O–Sn 138°) and 2 Ca at 2.41 and 3.17 Å. The shortest Sn–Si distance is 3.35 Å, Ca–Sn 3.41 Å, Sn–Sn 3.57 Å and Si–Si 3.99 Å.", "Formation energy: −2.802 eV per atom, from fcc Ca (space group Fm-3m), grey Sn (space group Fd-3m), Si (space group Fd-3m) and O₂ molecules.", "Magnetism: no moments survive from a start with parallel spins.", "Band gap (r²SCAN+D3): 4.34 eV, indirect, from the zone-boundary point k = (0.5, 0.5, 0) to Γ. The least direct gap is 4.40 eV, at Γ. Here k is in the reciprocal axes of the conventional cell."]}, "run_times": {"this_calculation": ["r²SCAN+D3 single point (16 atoms, 48 k-points, spin-polarised): 10 s on 4 vCPUs (AMD EPYC).", "r²SCAN+D3 single point (16 atoms, 245 k-points): 30 s on 16 vCPUs (Intel Xeon).", "r²SCAN+D3 relaxation (16 atoms, 48 k-points, 6 steps): 8 s on 16 vCPUs (AMD EPYC).", "r²SCAN+D3 single point with band energies (16 atoms, 48 k-points, bands at 105 k-points): 10 s on 16 vCPUs (Intel Xeon).", "r²SCAN+D3 single point with band energies (16 atoms, 48 k-points, bands at 27 k-points): 8 s on 4 vCPUs (AMD EPYC).", "s-dftd3, D3 dispersion energies at several volumes (16 atoms): 2 s on 4 vCPUs (AMD EPYC).", "Together these used 14 vCPU-minutes."]}}